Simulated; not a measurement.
{"material": "amorphous Ta₅₄Hf₃₈Al₈ oxide", "family": "amorphous high-κ oxides", "design": {"base": "Ta", "second": "Al", "second_percent": 8, "third": "Hf", "third_percent": 38, "fourth": null, "fourth_percent": 0, "nitrogen": 0}, "nominal_atomic_percent": {"Al": 2.48, "Hf": 11.76, "O": 69.04, "Ta": 16.72}, "method": "One cell of this glass, which learned potentials quenched from the melt and DFT then relaxed. One cell's values scatter about the glass's. Springs kept the hot anions from pairing. So fast a quench leaves more disorder than a real glass has, and the composition may really crystallise or unmix. VASP then calculated the cells in r²SCAN+rVV10 at one k-point, without spin. A cell counts as relaxed if no force is over 0.15 eV/Å. A learned potential proposes how the ions follow a strain or a field, and directions in which it slides are pinned. That can leave one cell's modulus a fifth too high. The moduli are Voigt's averages, an upper bound. Neighbours are counted within 1.32 times the cation's usual distance to its three nearest anions, and their means are over the cations. The mean bond length averages each kind of bond's median. The formation energy is from the elements' crystals and molecules, whose runs had their own cutoff and k-meshes, with no correction. The electrons' responses are plain r²SCAN's. The spectrum is of independent electrons on a finer mesh, with the empty bands raised by HSE06's shift. Tauc's line is fitted where α is 30,000 to 200,000 per cm, and no gap is given where it ends well below the cells' lowest transitions. The index is at 633 nm, from ε∞ in a finite field, with that spectrum's dispersion.", "check_against_measurements": {"summary": "Against measurements on dense films and bulk glasses of oxides and oxynitrides, this method's mean error, and its root-mean-square error in a change, were: density 1% low and 5% (45 cases); Young's modulus 18% low and 21% (29 cases); index 1% high and 3% (34 cases); dielectric constant κ 3% low and 37% (76 cases); Tauc gap 13% low and 23% (31 cases, and 1 with no value). Over amorphous materials of all sorts, they were 1% high and 2% for 50 bond lengths, and 1% high and 13% for 53 coordination numbers. No formation energy or thermal conductivity was compared.", "properties": {"density": {"bar": "met", "least_change_taken_as_resolved": "12%"}, "Young's modulus": {"bar": "missed, with an error in a change of 21% (23% among films), against a bar of 11% and 64% for predicting no change", "least_change_taken_as_resolved": "26%"}, "refractive index": {"bar": "missed, with an error in a change of 4.1% among films, against a bar of 3.5% and 19% for predicting no change", "least_change_taken_as_resolved": "7%"}, "dielectric constant κ": {"bar": "missed, with an error in a change of 37% (45% among films), against a bar of 15% and 90% for predicting no change", "least_change_taken_as_resolved": "57%"}, "Tauc gap": {"bar": "missed, with an error in a change of 23%, against a bar of 9% and 39% for predicting no change", "least_change_taken_as_resolved": "26%"}, "mean bond length": {"bar": "missed, with an error in a change of 2.7% among films, against a bar of 2% and 22% for predicting no change", "least_change_taken_as_resolved": "4%"}, "mean coordination number": {"bar": "missed, with an error in a change of 13% (15% among films), against a bar of 10% and 69% for predicting no change", "least_change_taken_as_resolved": "17%"}}}, "atoms_in_the_cell": {"Al": 2, "Hf": 12, "O": 67, "Ta": 16}, "density_g_per_cm3": 7.809, "youngs_modulus_gpa": 90.238, "mean_coordination": 5.833, "mean_bond_length_angstrom": 2.01, "formation_energy_ev_per_atom": -3.28, "static_dielectric_constant": 16.82, "refractive_index": 2.043, "tauc_gap_ev": 4.792, "bulk_modulus_gpa": 59.975, "shear_modulus_gpa": 36.117, "electronic_dielectric_constant": 4.03, "hse06_gap_between_levels_at_gamma_ev": 4.842, "failures": [], "structure_from_the_learned_potential": {"cubic_cell_side_angstrom": 11.018, "positions_angstrom": {"Al": [[9.583, 6.011, 8.892], [8.905, 3.711, 5.539]], "Hf": [[4.377, 8.594, 5.758], [9.385, 2.245, 0.037], [9.652, 0.836, 5.987], [3.882, 9.517, 0.456], [4.163, 3.367, 2.165], [6.543, 9.853, 2.582], [9.511, 7.987, 3.46], [0.723, 10.717, 10.292], [6.474, 4.646, 9.943], [5.767, 7.691, 8.648], [10.439, 9.006, 7.238], [7.11, 9.769, 5.694]], "O": [[4.258, 8.921, 9.5], [9.895, 9.978, 3.152], [1.067, 5.773, 0.405], [3.999, 7.494, 7.464], [2.426, 10.795, 0.264], [10.779, 1.093, 1.092], [8.566, 2.099, 4.785], [7.685, 0.589, 6.91], [4.686, 4.875, 5.58], [5.473, 6.525, 10.344], [1.572, 8.538, 10.228], [7.844, 4.581, 6.652], [7.385, 8.677, 9.425], [0.046, 7.624, 2.167], [9.823, 2.661, 6.98], [10.046, 9.729, 9.02], [6.727, 5.296, 0.947], [2.77, 0.651, 5.13], [4.695, 5.471, 2.821], [4.751, 1.87, 3.636], [5.406, 10.477, 6.689], [3.892, 1.27, 7.59], [7.365, 2.795, 10.7], [7.022, 0.932, 1.998], [8.381, 0.374, 10.652], [2.634, 6.449, 9.175], [2.869, 9.551, 6.678], [3.457, 7.391, 4.432], [10.87, 1.264, 4.341], [5.795, 10.294, 0.422], [10.009, 3.714, 9.919], [1.898, 10.4, 8.638], [3.919, 4.639, 0.415], [2.665, 4.239, 3.338], [1.381, 2.142, 7.334], [5.838, 8.012, 1.914], [5.441, 9.382, 4.349], [6.259, 3.337, 2.434], [7.735, 8.73, 3.955], [5.755, 5.641, 8.098], [7.632, 4.107, 4.182], [9.137, 3.464, 1.677], [8.71, 6.248, 2.775], [6.062, 0.7, 9.287], [8.116, 9.097, 1.276], [1.065, 7.772, 7.421], [1.821, 5.603, 5.728], [9.128, 9.812, 5.973], [9.912, 7.076, 10.31], [8.05, 5.395, 9.341], [9.612, 7.105, 7.476], [4.764, 2.095, 0.566], [10.208, 4.844, 5.263], [1.688, 10.454, 2.976], [2.621, 1.92, 2.234], [10.884, 5.056, 7.983], [3.432, 7.568, 0.944], [5.93, 3.155, 8.338], [0.31, 10.832, 6.645], [6.05, 2.468, 5.841], [6.957, 0.238, 4.26], [10.546, 9.484, 0.392], [10.855, 1.419, 9.517], [4.339, 10.354, 2.354], [1.749, 3.652, 9.449], [6.305, 8.12, 6.66], [10.593, 7.603, 5.13]], "Ta": [[5.014, 6.558, 1.266], [2.294, 0.516, 6.956], [8.63, 9.526, 10.565], [0.322, 7.586, 0.359], [2.592, 8.431, 8.405], [2.412, 5.107, 10.349], [0.046, 0.28, 2.811], [7.885, 4.647, 2.349], [0.068, 6.11, 6.246], [6.063, 4.289, 6.805], [6.276, 1.162, 0.166], [3.265, 0.577, 3.291], [6.744, 2.102, 3.917], [3.311, 5.528, 4.508], [0.102, 3.051, 8.446], [5.866, 1.112, 7.494]]}}, "structure_relaxed_by_dft": {"cubic_cell_side_angstrom": 10.943, "positions_angstrom": {"Al": [[9.558, 5.767, 8.947], [8.828, 3.684, 5.486]], "Hf": [[4.321, 8.5, 5.699], [9.365, 2.312, 10.939], [9.593, 0.823, 5.93], [3.96, 9.388, 0.476], [4.108, 3.313, 2.128], [6.527, 9.794, 2.591], [9.418, 8.011, 3.362], [0.735, 10.652, 10.292], [6.362, 4.602, 9.856], [5.747, 7.604, 8.566], [10.303, 8.909, 7.25], [7.043, 9.696, 5.687]], "O": [[4.259, 8.867, 9.44], [9.793, 10.048, 3.206], [1.111, 5.65, 0.435], [3.969, 7.441, 7.418], [2.453, 10.627, 0.318], [10.758, 1.115, 1.052], [8.524, 2.077, 4.708], [7.635, 0.596, 6.877], [4.614, 4.833, 5.503], [5.369, 6.484, 10.253], [1.497, 8.505, 10.098], [7.777, 4.563, 6.602], [7.351, 8.608, 9.396], [0.112, 7.574, 2.204], [9.725, 2.648, 6.916], [9.956, 9.675, 9.04], [6.684, 5.317, 0.923], [2.807, 0.669, 5.111], [4.677, 5.397, 2.794], [4.716, 1.87, 3.589], [5.349, 10.366, 6.691], [3.849, 1.284, 7.591], [7.342, 2.799, 10.608], [7.013, 0.958, 2.035], [8.368, 0.395, 10.67], [2.552, 6.438, 9.093], [2.84, 9.504, 6.614], [3.412, 7.343, 4.333], [10.888, 1.343, 4.34], [5.923, 10.184, 0.423], [9.896, 3.852, 9.771], [1.916, 10.383, 8.613], [3.974, 4.572, 0.375], [2.586, 4.241, 3.217], [1.381, 2.203, 7.158], [5.68, 8.038, 1.824], [5.351, 9.359, 4.312], [6.219, 3.322, 2.346], [7.639, 8.654, 3.969], [5.609, 5.549, 8.045], [7.532, 4.068, 4.142], [9.125, 3.484, 1.647], [8.628, 6.236, 2.773], [6.04, 0.678, 9.247], [8.161, 8.931, 1.393], [1.056, 7.766, 7.318], [1.773, 5.592, 5.672], [9.046, 9.742, 5.975], [9.902, 6.925, 10.313], [7.889, 5.461, 9.262], [9.572, 6.987, 7.523], [4.716, 2.013, 0.564], [10.115, 4.817, 5.178], [1.679, 10.326, 3.026], [2.54, 1.876, 2.242], [10.898, 4.996, 7.88], [3.32, 7.457, 0.895], [5.9, 3.106, 8.279], [0.294, 10.756, 6.654], [5.987, 2.423, 5.803], [6.924, 0.223, 4.251], [10.496, 9.402, 0.455], [10.777, 1.481, 9.453], [4.391, 10.337, 2.291], [1.772, 3.59, 9.385], [6.27, 8.007, 6.579], [10.421, 7.608, 5.1]], "Ta": [[4.951, 6.485, 1.245], [2.27, 0.511, 6.914], [8.574, 9.455, 10.566], [0.396, 7.48, 0.394], [2.557, 8.407, 8.349], [2.445, 5.062, 10.249], [0.096, 0.35, 2.81], [7.829, 4.637, 2.313], [0.009, 6.104, 6.178], [5.991, 4.236, 6.717], [6.282, 1.153, 0.163], [3.25, 0.532, 3.27], [6.707, 2.081, 3.838], [3.228, 5.486, 4.437], [0.146, 3.041, 8.315], [5.811, 1.1, 7.455]]}}, "run_times": ["melt and quench on the learned potential PET-MAD-S 1.6 (with VASP's single points, to correct its pressure), 6 runs (97 to 103 atoms): 3,102 to 7,349 s each on 4 vCPUs (AMD EPYC, Intel Xeon).", "r²SCAN+rVV10 relaxation in VASP, 6 runs (97 to 103 atoms): 661 to 1,888 s each on 16 vCPUs (AMD EPYC, Intel Xeon).", "r²SCAN response to a field in VASP, 4 runs (97 to 103 atoms): 1,210 to 3,413 s each on 16 vCPUs (AMD EPYC, Intel Xeon).", "r²SCAN+rVV10 force constants in VASP, 4 runs (97 to 103 atoms): 514 to 1,191 s each on 16 vCPUs (AMD EPYC, Intel Xeon).", "r²SCAN+rVV10 elastic constants in VASP, 5 runs (97 to 103 atoms): 893 to 1,641 s each on 16 vCPUs (AMD EPYC, Intel Xeon).", "HSE06 levels in VASP, 4 runs (97 to 103 atoms): 217 to 284 s each on 16 vCPUs (AMD EPYC, Intel Xeon).", "r²SCAN optical spectrum in VASP, 4 runs (97 to 103 atoms): 466 to 1,206 s each on 16 vCPUs (AMD EPYC, Intel Xeon).", "r²SCAN+rVV10 elastic constants in VASP, with no result: 1,254 s on 16 vCPUs (AMD EPYC)."]}